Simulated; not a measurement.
{"formula": "HoRuB2", "space_group": "Pnma", "property": "plasma frequency and Fermi velocity", "method": {"name": "r²SCAN", "program": "Our DFT code and BoltzTraP2 26.3.1", "known_error": "In our tests on 28 metals, its plasma frequencies missed the measured ones by 13% in the median and were mostly too high, most of all in the magnets Fe and FeSn, at 1.7 and 2.6 times the measured."}, "notes": ["BoltzTraP2 interpolated the bands from 462 irreducible k-points. The sums over the Fermi surface are at 300 K, without spin–orbit coupling. The plasma frequency is Drude's, unscreened. All electrons are taken to have one mean free path λ, which isn't calculated. Correlations that make electrons heavier are left out.", "The remaining notes are on the crystal's structure and ground state.", "Ho is calculated as trivalent, with its 4f electrons held in the core, so their moment and levels are left out. Its PAW file is pslibrary's, regenerated with an added f projector that was set by agreement with VASP."], "values": {"plasma_frequency_eV": 2.2, "rms_fermi_velocity_1e5_m_per_s": 1.88, "resistivity_times_mean_free_path_1e-16_ohm_m2": 21.3, "lowest_plasma_frequency_eV": 2.13, "highest_plasma_frequency_eV": 2.3, "resistivity_times_mean_free_path_along_best_axis_1e-16_ohm_m2": 19.6, "resistivity_times_mean_free_path_along_worst_axis_1e-16_ohm_m2": 23.3}, "structure": {"cell": {"a": 5.859, "b": 5.283, "c": 6.326}, "sites": [["Ho", "4c", 0.0098, 0.25, 0.1639], ["Ru", "4c", 0.182, 0.25, 0.6819], ["B", "8d", 0.1319, 0.584, 0.4612]], "relaxed_in": "r²SCAN", "starting_structure": "a calculated one from the Materials Project"}, "ground_state": {"method": "r²SCAN", "program": "our DFT code", "energy_above_hull_meV_per_atom": 0, "magnetic_order_without_4f_moments": "none"}, "notes_on_the_results": {"notes": ["The plasma frequency is 2.30 eV along b, 2.16 along c and 2.13 along a, with a root mean square of 2.20. On their own k-mesh, these sums have 0.64 states per eV and atom at the Fermi level.", "The resistivity times λ is 19.6 × 10⁻¹⁶ Ω m² along b, 21.3 along a and 23.3 along c, with a harmonic mean of 21.3."]}, "run_times": {"this_property": ["Our DFT code, r²SCAN single point with band energies, 5 runs (16 atoms, 240 k-points): from 13 s (bands at 84 k-points) to 19 s (bands at 320 k-points) on 16 vCPUs (AMD EPYC), summing to 78 s.", "BoltzTraP2, band interpolation and Boltzmann transport, 3 runs (16 atoms, 5 bands): from 3 s (84 irreducible k-points) to 5 s (462 irreducible k-points) on 4 vCPUs (AMD EPYC), summing to 11 s.", "Together these used 22 vCPU-minutes."]}}